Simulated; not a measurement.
{"formula": "Ti2Ir2In", "space_group": "P4/mbm", "property": "Mössbauer parameters", "of": {"nucleus": "193Ir"}, "method": {"name": "r²SCAN", "program": "dft", "known_error": "These runs use's own PAW data, which differ from the ground state's."}, "notes": ["Spin–orbit coupling is left out, which can move the gradients at and beside Ir and In. In our tests it moved some heavy elements' by next to nothing, and Bi's in Bi₂Se₃ by over half."], "structure": {"cell": {"a": 7.479, "c": 2.957}, "sites": [["Ti", "4g", 0.1589, 0.6589, 0], ["Ir", "4h", 0.3658, 0.8658, 0.5], ["In", "2b", 0, 0, 0.5]], "relaxed_in": "r²SCAN", "starting_structure": "a calculated one from the Alexandria database"}, "values": {"sites": {"Ir": {"isomer_shift_mm_per_s": 1.43, "quadrupole_splitting_mm_per_s": 1.67, "Vzz_1e21_V_per_m2": 10.6, "asymmetry": 0.35, "Vzz_axis": "at right angles to c"}}}, "ground_state": {"method": "r²SCAN", "program": "dft", "energy_above_hull_meV_per_atom": 28, "magnetic_order": "none"}, "notes_on_the_results": {"notes": ["The parameters are for atoms at rest. Velocities are for the γ ray of 73 keV. The splitting has the sign of eQVzz, for the ground level's tabulated quadrupole moment Q of +751 mb (Stone, IAEA, INDC(NDS)-0833, 2021).", "By Löwdin's projections in the DFT code, Ir's d orbitals hold 8.04 electrons, and dxy + dx²−y² − (dxz + dyz)/2 − dz² is −0.08, with z along the axis of Vzz. These counts move charge from anions to cations, so they compare only between sites with like neighbours, and to about 0.03 electron. A positive imbalance makes Vzz more positive, but uneven p orbitals, which aren't counted, often outweigh it.", "The isomer shift is against Ir metal, from the density at the nucleus by a straight line that is fitted to the measured shifts of 7 sites. So few sites make the known error itself unsure, and five of them are complex ions, which we calculated in salts of our own choice."]}, "run_times": {"this_property": ["r²SCAN single point with electric field gradients (10 atoms, 2,304 k-points): 71 s on 4 vCPUs (Intel Xeon).", "r²SCAN single point with electric field gradients on a coarser k-mesh as a check (10 atoms, 1,100 k-points): 58 s on 4 vCPUs (Intel Xeon).", "r²SCAN single point (10 atoms, 550 k-points): 29 s on 4 vCPUs (AMD EPYC).", "Together these used 11 vCPU-minutes."]}}